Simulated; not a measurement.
{"formula": "V3Ge", "space_group": "Pm-3n", "property": "the bulk modulus, at the volume where the RPA's energy is least", "method": {"name": "the RPA on the bulk modulus, starting from the crystal as relaxed in r²SCAN", "program": "VASP 6.6.1; our DFT code", "by_quantity": ["bulk modulus: RPA"], "in_general": "Exact exchange plus correlation in the random-phase approximation (RPA), on r²SCAN's orbitals, at five volumes, without vibrations. The ground state's own method gives the curve's shape. Against measurements listed by Goldzak et al. (2022) and Levämäki et al. (2014), it missed on average by 2% for seven simple insulators, 4% for ten nonmagnetic transition metals and 7% for five soft metals. r²SCAN missed by 3, 8 and 6%. VASP gives the exchange and correlation energies, or our DFT code for a soft metal, and in a check the other repeats them. Our own scripts choose the cells, combine and extrapolate the runs, and fit the curve.", "caveats": ["The error is judged from the energies' scatter and their changes with the settings, and from the error of the volume, on which a modulus depends steeply. It leaves out the RPA's own error."]}, "notes": ["VASP calculated the energy by the RPA, with exact exchange, on r²SCAN's orbitals, at 10.87, 12.01, 13.27, 14.67 and 16.21 Å³ per atom.", "The error is judged from the energies' scatter and their changes with the settings, and from the error of the volume, on which a modulus depends steeply. It leaves out the RPA's own error. The calculations went as far as 64 k-points."], "structure": {"cell": {"a": 4.735}, "sites": [["V", "6c", 0.25, 0, 0.5], ["Ge", "2a", 0, 0, 0]], "relaxed_in": "r²SCAN", "starting_structure": "a measured one from the Crystallography Open Database"}, "values": {"bulk_modulus_by_the_RPA_in_GPa": 181}, "notes_on_the_results": {"notes": ["Bulk modulus by the RPA: 181 ± 13 GPa, at zero pressure and without vibrations. That is at 13.60 Å³ per atom, where its energy is least.", "From the same cells r²SCAN gives 197 GPa, at its own 13.27 Å³ per atom, and 178 at the RPA's volume.", "At those volumes the RPA's energy lies 452, 147, 0, 40 and 216 meV per atom above the lowest of them, and r²SCAN's figures are 374, 87, 0, 76 and 283.", "It was run without spin, though it was relaxed with small moments, and the error has no allowance for those.", "r²SCAN's curve is scaled and tilted to fit the RPA's energies, which scatter about it by 12.9 meV per atom. The symmetry is kept, so nothing here tests whether the crystal is stable."], "on_the_method": {"uncertainty_of_the_calculation": {"bulk modulus": "12 GPa"}}}, "run_times": {"this_calculation": ["Our DFT code, r²SCAN relaxation in a fixed cell, 5 runs (8 atoms, 864 k-points, spin-polarised, 1 step): 7 to 26 s each on 16 vCPUs, summing to 71 s."]}}